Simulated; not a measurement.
{"formula": "Ca2Ni16Ga", "space_group": "R3m", "property": "magnetocrystalline anisotropy and orbital moments", "method": {"name": "r²SCAN with spin–orbit coupling, in the projected form, by second variation, summed by tetrahedra, without the spins' canting", "program": "dft", "known_error": "On 20 ferromagnetic metals in our tests, given their measured structures and orders, it had the measured easy direction for 16 and the anisotropy constant within a factor of two for 10, but another order can reverse its sign. r²SCAN has no unique form for spins that can tilt. On 60 random magnets with small cells, in the DFT code but with smearing, older PAW data and coarser k-meshes, the spin–orbit part in its multicollinear form, which we trust less, differed from the projected form's by a median of 21%, and had the other sign for 6."}, "notes": ["The anisotropy field is 2K/M, the magnetic hardness is √(K/μ₀M²), and the bound on the energy product is for a coercivity as large as that field.", "The anisotropy is for 0 K, and includes the dipolar energy. We haven't tested the orbital moments against measurements.", "An element's sites are numbered as they come in the structure.", "The remaining notes are on the crystal's structure and ground state.", "r²SCAN can give a metal moments that are too large, or that the real one lacks, and can choose the wrong order."], "values": {"anisotropy_constant_MJ_per_m3": 0.45, "anisotropy_energy_meV_per_magnetic_atom": 0.041, "easy_axis": "c", "direction_is_clear_of_the_k_point_error": true, "anisotropy_field_T": 2.7, "magnetic_hardness_parameter": 1.81, "bound_on_the_energy_product_kJ_per_m3": 34, "spin_magnetisation_T": 0.41, "orbital_moments_μB": {"spins along c": {"Ni1": 0.048, "Ni2": 0.039, "Ni3": 0.041, "Ni4": 0.043, "Ni5": 0.054}, "spins along a": {"Ni1": 0.037, "Ni2": 0.042, "Ni3": 0.035, "Ni4": 0.046, "Ni5": 0.047}}}, "structure": {"cell": {"a": 8.269, "c": 12.001}, "sites": [["Ca", "3a", 0, 0, 0], ["Ca", "3a", 0, 0, 0.3089], ["Ni", "3a", 0, 0, 0.5539], ["Ni", "9b", 0.1646, 0.8354, 0.8302], ["Ni", "9b", 0.1663, 0.8337, 0.4848], ["Ni", "9b", 0.1688, 0.8312, 0.1396], ["Ni", "18c", -0.0003, 0.2926, 0.6509], ["Ga", "3a", 0, 0, 0.7487]], "relaxed_in": "r²SCAN", "starting_structure": "a calculated one from the Alexandria database"}, "ground_state": {"method": "r²SCAN", "program": "dft", "energy_above_hull_meV_per_atom": 29, "magnetic_order": "ferromagnetic"}, "notes_on_the_results": {"notes": ["Spin–orbit coupling is added to the collinear state by second variation. In r²SCAN the spin moments within atomic spheres are Ca1 −0.06, Ca2 −0.06, Ni1 0.51, Ni2 0.57, Ni3 0.57, Ni4 0.62, Ni5 0.67 μB.", "The easy axis is c. Spins at right angles to it, along a, cost 0.041 meV per magnetic atom more, so K = 0.45 MJ/m³, to within about 0.09 from the k-points and how they are summed.", "In meV per magnetic atom, the energy along a less that along c is made of +0.058 from spin–orbit coupling in second variation with smearing, −0.017 from removing the smearing and +0.001 from the dipolar fields between the atoms (without a sample's shape). Half the change in each element's spin–orbit energy is Ca +0.000, Ni +0.057, Ga +0.000. That splits what two elements cause together equally between them, and would add up to the first part if second order were exact.", "Orbital moments are means over a site's atoms, projected on orthogonalised (Löwdin) atomic orbitals, in second variation, and positive where parallel to the atom's spin.", "The dipolar part is summed over the spin density of the run without spin–orbit coupling. It leaves out each atom's field on itself, taking an atom to be all the points that lie nearest to it.", "In its projected form, r²SCAN sees the spin density only along the direction that is being tested, so a tilt of the spins away from that direction has no exchange field. Symmetry lets the spins cant when they lie along some of these directions. The projected form leaves out the energy of that canting, which can exceed the whole anisotropy, and reverse its sign.", "The finest k-mesh has 4,725 points. The directions' energies are summed on it by tetrahedra, which have no smearing but converge more slowly with the k-mesh. The density, the spin and orbital moments and the elements' shares have a Gaussian smearing of 0.1 eV. The PAW data and the cutoff, of 528 eV, are the defaults of the DFT code."]}, "run_times": {"this_property": ["r²SCAN single point (19 atoms, 175 k-points, spin-polarised): 28 s on 8 vCPUs (Intel Xeon).", "NumPy and SciPy, dipolar sum over the spin density: 6 s on 8 vCPUs (Intel Xeon).", "r²SCAN single point with force-theorem magnetic anisotropy, continued from the converged state, 2 runs (19 atoms, 175 k-points, spin-polarised): 9.7 min (1,400-point k-mesh for the non-self-consistent bands) and 29 min (4,725-point k-mesh for the non-self-consistent bands) on 8 vCPUs (Intel Xeon).", "Together these used 5.2 vCPU-hours."]}}